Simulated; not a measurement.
{"step": "SiHN(C(CH3)(NCH3))(CH3)* → Me-amd* + SiH*", "abbreviations": {"Me-amd": "N,N'-dimethylacetamidinate, C4H9N2"}, "face": "CoSi₂(110)", "about": "Part of a network of reactions for the thermal atomic layer deposition of CoSi2 on itself. The slab was cut from the crystal at rev-vdW-DF2's lattice (a = 5.349 Å), and is 7.6 Å thick, with its lowest 60% of atoms held and Co and Si outermost. In rev-vdW-DF2 its surface energy is 16% above that of the lowest face that was tried, (111), at chemical potentials midway between those of the film's equilibria with its two neighbouring solids. In rev-vdW-DF2's tests of this slab with Cl, CO and an adatom, a finer k-mesh than the energies' moved an energy of adsorption by up to 0.03 eV (1.8%), a wider cell (where the site was the same) by 0.02 eV (1.3%), and more held layers by 0.03 eV (1.8%), where the percentages are of those energies' mean size.", "method": "Plane-wave PAW DFT in our DFT code. rev-vdW-DF2 made the structures and vibrations, from starts that learned potentials proposed, and r²SCAN+rVV10, optB88-vdW and RPBE are single points on those structures. optB88-vdW is close kin to rev-vdW-DF2, so their agreement shows little, and RPBE has no dispersion, so it binds large fragments too weakly. A star marks what is adsorbed. Each fragment is alone in its cell on a clean face, where a film that grows is crowded and rough. Energies are electronic, with no zero-point energy unless they say so. The slab is Co30Si60, with its lowest 54 atoms held, in a cell of 1.21 nm² by 25 Å, with a dipole correction. Its k-mesh is 2×2 shifted for structures and 3×3 shifted for energies, which are extrapolated from a Gaussian smearing of 0.2 eV. Each energy had a search for lower electronic states. rev-vdW-DF2's also tested for a magnet, and the other methods have spin only where it found one. Wavenumbers are with the slab held still, so by the reduced mass the stretch of a bond to one of its atoms is too low, by up to about half where that atom is much the lighter. Reactants and products are each at their lowest found, and apart, from runs that aren't among those timed here. Atoms count as bonded within 1.22 times the sum of their covalent radii plus 0.1 Å, and hollows of different stacking aren't told apart.", "search": "The learned potential PET-MAD began 18 scans and 40 guesses with the bonds half made, and refined the lowest, which it also tried at 24 other places. Another learned potential climbed from 32 copies of the lowest tops. DFT tried 2 of the lowest paths, and a lower one may exist. Moves between sites and conformers are taken to be faster than the step. One calculator jumped between all these structures, which is the likely cause of any warning on its trajectory's energy.", "known_errors": ["Against 15 barriers of small molecules on Ru, Rh, Ir and NiAl, derived from measurements (three are those of functionals that match molecular beams, one of them RPBE), the mean absolute error was 0.41 eV (46% of the mean size) in rev-vdW-DF2, 0.50 (55%) in r²SCAN+rVV10, 0.35 (39%) in optB88-vdW and 0.16 (18%) in RPBE. On average rev-vdW-DF2 put the 7 from the gas 0.56 eV (77%) too low, the 5 splittings on the surface 0.29 eV (31%) too low and the 3 recombinations 0.28 eV (22%) too high. In rev-vdW-DF2, 29 differences between them of over 0.2 eV (0.87 on average) were 58% off, and 86% had the right sign. So rev-vdW-DF2 missed our pass mark (0.2 eV and 25%, with differences under 50% off and 85% right in sign). RPBE met it. Trends between faces are barely tested. No measured case had a halogen, a precursor or a large ligand, or was on Mo or a silicide.", "A random 162 steps were searched again on PET-MAD alone, about three times as hard and from another seed. In rev-vdW-DF2 its top was over 0.1 eV lower (about 14% of a typical barrier) in 24, and that much higher in 11. Only 10 of the lower ones were converged saddles that lead to the products, and those were at most 0.5 eV lower.", "As a test of the program alone, VASP made r²SCAN+rVV10 single points on the same structures for 1099 steps of smaller fragments without spin. Its barriers differed from our DFT code's by a mean 0.004 eV (0.6% of their mean size), and by at most 0.03."], "outcome": "The top is a saddle that was converged on DFT's forces, with a negative curvature along its mode. DFT relaxations from its two sides gave the structures before and after it. Those could stop at 0.05 eV/Å, so either may be a shelf and no true minimum.", "top_above_the_reactants_eV": {"rev-vdW-DF2": 0.31, "r²SCAN+rVV10": 0.29, "optB88-vdW": 0.46, "RPBE": 0.22, "range": "0.24 eV, 75% of their mean size (0.17 eV without RPBE)"}, "reaction_energy_eV": {"rev-vdW-DF2": -0.58, "r²SCAN+rVV10": -0.79, "optB88-vdW": -0.41, "RPBE": -0.92, "range": "0.51 eV, 76% of their mean size (0.38 eV without RPBE)", "signs": "agree"}, "rates": {"about": "By transition-state theory, at kT/h over the highest in free energy of the top and the two sides, with no tunnelling, diffusion or count of equivalent paths. Where two fragments meet, a constant is per site, and is to be multiplied by both coverages. The adsorbate's atoms vibrate harmonically on a rigid slab, with imaginary modes and those under 50 cm⁻¹ raised to that, which understates the entropy of what is loosely bound.", "°C": [200, 300, 400], "forward": {"rev-vdW-DF2_zero_point_change_to_the_top_eV": -0.01, "rev-vdW-DF2_prefactor_over_the_top_at_300_°C_per_s": "1.5e+13", "log10_rate_constant_per_s": {"rev-vdW-DF2": [9.9, 10.5, 10.9], "r²SCAN+rVV10": [10.1, 10.7, 11.1], "optB88-vdW": [8.3, 9.2, 9.9], "RPBE": [10.9, 11.3, 11.7], "range": [2.6, 2.1, 1.8], "range_without_RPBE": [1.8, 1.5, 1.2]}}, "backward": {"rev-vdW-DF2_zero_point_change_to_the_top_eV": -0.01, "rev-vdW-DF2_prefactor_over_the_top_at_300_°C_per_s": "1.5e+12", "log10_rate_constant_per_s": {"rev-vdW-DF2": [2.8, 4.4, 5.6], "r²SCAN+rVV10": [0.7, 2.7, 4.2], "optB88-vdW": [3.1, 4.7, 5.8], "RPBE": [0.2, 2.3, 3.8], "range": [2.9, 2.4, 2.0], "range_without_RPBE": [2.4, 2.0, 1.6]}}}, "in_rev-vdW-DF2": {"apart": {"SiHN(C(CH3)(NCH3))(CH3)*": "N to 1 Si; C to 1 Si; Si to 1 Co and 1 Si", "Me-amd*": "N to 1 Co; N to 1 Si", "SiH*": "Si to 2 Co and 4 Si"}, "along_the_path": {"before": {"eV_against_the_top_on_the_structures_mesh": 0.0, "parting_N11–Si16_Å": 2.12, "bonded": "N to 1 Co; N to 1 Si; Si to 1 Co and 3 Si"}, "top": {"eV_against_the_top_on_the_structures_mesh": 0.0, "parting_N11–Si16_Å": 2.31, "bonded": "N to 1 Co; N to 1 Si; Si to 1 Co and 3 Si"}, "after": {"eV_against_the_top_on_the_structures_mesh": -0.11, "parting_N11–Si16_Å": 3.02, "bonded": "N to 1 Co; N to 1 Si; Si to 1 Co and 3 Si"}}, "at_the_top": {"bonds_to_the_slab_Å": {"N5–Co(s)": [1.95], "N11–Si(s)": [1.95], "Si16–Co(s)": [2.38], "Si16–Si(s)": [2.43, 2.56, 2.85]}, "own_bonds_Å": {"C1–N5": 1.47, "N5–C6": 1.3, "C6–C7": 1.5, "C6–N11": 1.41, "N11–C12": 1.49, "N11–Si16": 2.31, "Si16–H17": 1.51}, "bader_charge_e": -0.42, "bader_charges_e": {"C1": 0.32, "N5": -1.12, "C6": 0.95, "C7": 0.02, "N11": -1.34, "C12": 0.27, "Si16": 0.87}, "work_function_eV": {"clean": 5.09, "with_it": 3.76}, "d_band_centre_of_the_bonded_atoms_when_clean_eV": -1.17, "largest_move_of_a_slab_atom_Å": 0.26, "wavenumbers_cm-1": "41i 68 108 120 129 147 155 178 213 232 245 265 288 361 373 435 498 522 570 603 712 787 939 1001 1009 1078 1086 1103 1111 1132 1264 1355 1382 1400 1409 1419 1429 1435 1445 1468 1560 2034 2925 2926 2944 2995 2999 3009 3025 3032 3069", "structure_Å": "C1 0.00 0.00 2.89; H2 -0.60 0.91 3.10; H3 0.89 0.31 2.33; H4 0.33 -0.45 3.84; N5 -0.78 -0.93 2.07; C6 -1.45 -1.88 2.66; C7 -1.56 -2.01 4.16; H8 -0.70 -2.57 4.57; H9 -2.47 -2.54 4.45; H10 -1.58 -1.02 4.63; N11 -2.16 -2.78 1.84; C12 -2.53 -4.05 2.52; H13 -1.70 -4.43 3.12; H14 -3.43 -3.92 3.14; H15 -2.76 -4.80 1.75; Si16 -4.04 -1.54 1.35; H17 -4.23 -1.37 2.84; Co(s) -0.82 -0.71 0.14; Si(s) -1.43 -2.96 0.04; Co(s) -5.84 -2.45 0.10; Si(s) -4.21 -3.93 -0.19; Si(s) -5.44 -0.18 -0.11; Si(s) -2.96 0.43 0.12"}}, "run_times": ["a search for a fragment's poses with the learned potential PET-MAD (107 atoms): 1,420 s on 16 vCPUs (Intel Xeon).", "a search for a step's saddles with the learned potential PET-MAD (107 atoms): 2,205 s on 16 vCPUs (Intel Xeon).", "rev-vdW-DF2 search for a saddle and its ends in our DFT code, with the learned potential PET-MAD choosing the steps (107 atoms): 1,033 s on 16 vCPUs (Intel Xeon).", "rev-vdW-DF2 relaxation of a slab in our DFT code (90 atoms): 25 s on 16 vCPUs (AMD EPYC).", "rev-vdW-DF2 single point on a slab in our DFT code, with a search for lower electronic states, 3 runs (90 to 107 atoms): 59 to 746 s each on 16 vCPUs (AMD EPYC, Intel Xeon).", "r²SCAN+rVV10 single point on a slab in our DFT code, with a search for lower electronic states, 2 runs (90 to 107 atoms): 132 to 235 s each on 16 vCPUs (AMD EPYC, Intel Xeon).", "optB88-vdW single point on a slab in our DFT code, with a search for lower electronic states, 2 runs (90 to 107 atoms): 56 to 154 s each on 16 vCPUs (AMD EPYC, Intel Xeon).", "RPBE single point on a slab in our DFT code, with a search for lower electronic states, 2 runs (90 to 107 atoms): 38 to 52 s each on 16 vCPUs (AMD EPYC, Intel Xeon).", "searches for saddles and their ends with a learned potential, and not DFT (107 atoms): 9 s on one shared H100.", "rev-vdW-DF2 force constants of an adsorbate by finite differences in our DFT code, 3 runs (107 atoms): 369 to 1,186 s each on 16 vCPUs (AMD EPYC, Intel Xeon)."]}